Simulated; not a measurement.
{"formula": "Nb3C2", "space_group": "Fddd", "property": "orbital make-up of the electronic states", "method": {"name": "r²SCAN, with Löwdin's projections of the states", "program": "our DFT code", "known_error": "In our tests on 61 crystals, our DFT code and VASP agreed within 0.05 eV on a centre and 1 point on a share nine times in ten, but another choice of orbitals often changes a share by 10 to 60% of itself, and typically moves a centre by 0.1 eV, or by 0.3 for an early metal's d and 0.7 for a metal's p."}, "notes": ["Our DFT code projects the states on free atoms' orbitals, made orthogonal by Löwdin's method, and our own script averages over energy, so counts and shares are approximate.", "A shell's centre is the mean energy of the middle 80% of its filled states, over all its element's atoms, and its marks are the means around their 10% and 90% points. Its count includes its share of the bonds, so a formally empty shell has one too.", "Energies are from the Fermi level, and states are counted down to −17 eV. A shell may have gaps between its marks, so its centre is a mean and needn't be a level. Weight in a distant band can pull a mark far out, and the centre too.", "Densities of states are of both spins, and are converged to about 5%, except beside narrow peaks and in dips. Those at the Fermi level are averaged over about 0.1 eV, so beside a steep edge they take in its tail.", "The rest of the states lies in shells that aren't named, such as most elements' outer s, or in no orbital, as between the atoms. Most metals' empty p shells aren't projected on, so their neighbours' counts and shares take in part of that weight."], "caution": "The crystal's structure or ground state is in some doubt; see the notes after the results.", "values": {"filled_shells": {"Nb 4d": {"electrons_per_atom": 4.0, "centre_eV": -3.29, "lower_mark_eV": null, "upper_mark_eV": -0.6}, "C 2p": {"electrons_per_atom": 3.2, "centre_eV": -4.53, "lower_mark_eV": -6.1, "upper_mark_eV": -2.9}}, "states_at_the_fermi_level_per_eV_per_atom": 0.54, "mean_states_per_eV_per_atom_in_ranges_from_the_fermi_level": {"−1.5 to 0 eV": 0.41, "−0.3 to 0 eV": 0.53, "0 to 0.3 eV": 0.46, "0 to 1.5 eV": 0.44}, "shares_at_the_fermi_level_percent": {"Nb 4d": 88, "C 2p": 7, "the rest": 5}, "states_at_the_fermi_level_per_eV_per_atom_of_its_element": {"Nb 4d": 0.79, "C 2p": 0.097}}, "structure": {"origin_choice": 2, "cell": {"a": 6.24, "b": 8.922, "c": 18.857}, "sites": [["Nb", "16e", 0.3701, 0.125, 0.125], ["Nb", "32h", 0.122, 0.3684, 0.2059], ["C", "16g", 0.125, 0.125, 0.0432], ["C", "16g", 0.125, 0.125, 0.374]], "relaxed_in": "r²SCAN", "starting_structure": "a calculated one from the Alexandria database"}, "ground_state": {"method": "r²SCAN", "program": "our DFT code", "energy_above_hull_meV_per_atom": 19, "magnetic_order": "none"}, "notes_on_the_results": {"notes": ["Part of Nb 4d lies far down, among the s bands, which pull its lower mark down to −8.2 eV, so that isn't given as a value.", "Within 1.5 eV of the Fermi level the density of states, per eV and atom and averaged over about 0.1 eV, is highest (0.60) at +1.35 eV. Within 1.5 eV of the Fermi level it is lowest (0.27) at −0.90 eV.", "The remaining notes are on the crystal's structure and ground state.", "Learned potentials relaxed some other structures of this formula and put them higher, and DFT didn't calculate them, so one may still be lower."]}, "run_times": {"this_property": ["Our DFT code, r²SCAN single point with density of states (20 atoms, 7×7×7 k-mesh, 13×13×13 k-mesh for the density of states): 59 s on 16 vCPUs (AMD EPYC)."]}}